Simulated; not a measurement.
{"material": "amorphous Sn₀.₉Si₀.₁O₂ on 4H-SiC", "family": "amorphous insulators on GaN and silicon carbide", "design": {"channel": "4H-SiC", "host": "Sn", "guest": "Si", "share": 0.1, "nitrogen": 0}, "what": "one cell of amorphous Sn₀.₉Si₀.₁O₂", "formula": "Sn33O74Si4", "method": "Quenched from the melt with the learned potential PET-MAD, which also gave the vibrations, and relaxed with its cell in r²SCAN (our DFT code). The gap with vibrations is from one snapshot, so its difference from the gap at rest is noisy. A gap is at Γ. It passes over one filled level for every 20 anions, and up to as many empty ones that are spread over fewer than ten atoms. The optical permittivity is from r²SCAN in VASP.", "check_against_measurements": {"summary": "Barriers for holes were compared with 18 photoemission values from three groups, mostly of simple oxides on GaN. A change of insulator within one group's values was 0.63 eV off, against 1.03 eV for predicting no change, but among the metal oxides alone it was hardly better than predicting no change. Barriers for electrons failed the same check (1.6 eV off, no better than no change), and oxynitrides, the interface's own dipole and the other properties are unchecked.", "properties": {"barrier for holes": {"bar": "missed, with an error in a change of 0.63 eV, where 0.5 was allowed and predicting no change gives 1.03", "least_change_taken_as_resolved": "0.65 eV"}}, "failed": {"barrier for electrons": "an error in a change of 1.63 eV, against a bar of 0.50 and 1.60 for predicting no change"}}, "known_limit": "Against 12 measured cases on GaN and SiC, ten of this method's conduction edges were within about 0.8 eV, as often high as low. MgO's was about 3 eV too low, and that of an oxide of Al and Ti 1.5 eV too high. So a change in the barrier for electrons between insulators was no better than predicting none.", "caveats": ["By our own rule, a cell is partly crystallised if its cations' strongest Bragg peak is over half a perfect crystal's. Glassy ones have 0.15 to 0.4 of it, and some lie between.", "The hybrid's gaps of these glasses can miss those of real films by about 2 eV either way. Silica's is 9.9 eV against a measured 8.9 (Afanas'ev and Stesmans, 2000), and MgO's barriers on GaN are 2.3 eV for holes and 0.1 for electrons, against a measured 1.2 and 2.8 (Supardan and colleagues, 2019)."], "quench_ps": 14.4, "partly_crystallised": false, "density_g_cm3": 5.59, "optical_permittivity_zz": 3.695, "gap_ev": {"r2scan": 1.732, "hse06": 2.769, "dielectric_dependent_pbe0": 3.7, "dielectric_dependent_pbe0_with_vibrations": 3.375}, "cations": {"Si": {"anions_around": 4.0, "median_bond_angstrom": 1.63}, "Sn": {"anions_around": 5.697, "median_bond_angstrom": 2.068}}, "largest_force_left_ev_angstrom": 0.044, "structure_from_learned_potential": {"lattice_angstrom": [[11.598, 0.0, 0.0], [0.0, 11.598, 0.0], [0.0, 0.0, 11.598]], "sites_fractional": [["Si", 0.6876, 0.8154, 0.8679], ["O", 0.6321, 0.4334, 0.2421], ["O", 0.9699, 0.082, 0.4347], ["Sn", 0.111, 0.234, 0.8999], ["Sn", 0.325, 0.8974, 0.5461], ["Sn", 0.8093, 0.618, 0.0407], ["Sn", 0.1972, 0.2601, 0.5799], ["O", 0.3969, 0.5368, 0.9108], ["O", 0.1802, 0.918, 0.4227], ["O", 0.9297, 0.4667, 0.6159], ["O", 0.1153, 0.236, 0.0723], ["O", 0.7701, 0.8203, 0.3695], ["Sn", 0.2392, 0.5748, 0.6693], ["O", 0.3052, 0.5279, 0.3931], ["Sn", 0.4496, 0.3951, 0.58], ["O", 0.2949, 0.7426, 0.4755], ["O", 0.0138, 0.929, 0.7672], ["O", 0.1095, 0.6401, 0.5886], ["O", 0.7754, 0.8931, 0.7923], ["O", 0.7395, 0.245, 0.349], ["Sn", 0.6495, 0.7843, 0.2601], ["O", 0.4834, 0.3267, 0.7375], ["O", 0.8036, 0.3338, 0.0344], ["O", 0.391, 0.908, 0.2761], ["O", 0.2158, 0.8438, 0.1513], ["O", 0.3825, 0.7394, 0.9727], ["Sn", 0.6477, 0.216, 0.8101], ["O", 0.7405, 0.5421, 0.5011], ["Sn", 0.2298, 0.5497, 0.2451], ["O", 0.1776, 0.5192, 0.8179], ["Sn", 0.4871, 0.5853, 0.0602], ["O", 0.6298, 0.9558, 0.1783], ["O", 0.9798, 0.8363, 0.267], ["O", 0.8211, 0.3149, 0.8012], ["Sn", 0.6764, 0.4176, 0.4018], ["Sn", 0.3903, 0.825, 0.1283], ["O", 0.0936, 0.2834, 0.7359], ["Si", 0.8621, 0.3885, 0.9195], ["Sn", 0.0351, 0.0058, 0.5995], ["O", 0.1333, 0.7832, 0.9445], ["O", 0.721, 0.0295, 0.4241], ["O", 0.7674, 0.6655, 0.2068], ["O", 0.3658, 0.6379, 0.1755], ["Sn", 0.9204, 0.2502, 0.3887], ["O", 0.2984, 0.1302, 0.3227], ["O", 0.4643, 0.4017, 0.0739], ["Sn", 0.4478, 0.7914, 0.7995], ["Sn", 0.9338, 0.2988, 0.663], ["O", 0.8442, 0.0555, 0.2259], ["O", 0.5338, 0.1586, 0.3745], ["O", 0.7292, 0.0974, 0.917], ["Sn", 0.2335, 0.9794, 0.2722], ["Sn", 0.0485, 0.8512, 0.0966], ["O", 0.3617, 0.2527, 0.4987], ["Sn", 0.2317, 0.6284, 0.9359], ["O", 0.6071, 0.3195, 0.538], ["O", 0.538, 0.7342, 0.3755], ["Sn", 0.0409, 0.3923, 0.1256], ["O", 0.0922, 0.0176, 0.1783], ["O", 0.9246, 0.112, 0.6951], ["O", 0.8411, 0.5242, 0.9024], ["O", 0.1357, 0.4106, 0.2634], ["Sn", 0.592, 0.0348, 0.0192], ["Sn", 0.9366, 0.6576, 0.2619], ["O", 0.175, 0.059, 0.8954], ["O", 0.0451, 0.2899, 0.5109], ["O", 0.1744, 0.5368, 0.0736], ["O", 0.5168, 0.4831, 0.4448], ["O", 0.9412, 0.6319, 0.4358], ["Sn", 0.3445, 0.0795, 0.9171], ["Sn", 0.9692, 0.1184, 0.11], ["O", 0.8246, 0.249, 0.5426], ["O", 0.2809, 0.7202, 0.7781], ["O", 0.4083, 0.573, 0.6175], ["O", 0.0033, 0.3792, 0.945], ["O", 0.6489, 0.5365, 0.0367], ["Sn", 0.882, 0.0157, 0.8492], ["O", 0.8761, 0.4205, 0.3905], ["Sn", 0.1077, 0.7508, 0.4609], ["Si", 0.8789, 0.5184, 0.497], ["O", 0.9151, 0.5082, 0.1593], ["Sn", 0.6742, 0.163, 0.5203], ["O", 0.9546, 0.2576, 0.2181], ["Sn", 0.174, 0.8832, 0.8098], ["O", 0.5778, 0.8991, 0.9124], ["O", 0.5043, 0.1407, 0.9003], ["O", 0.1143, 0.6685, 0.3027], ["O", 0.1848, 0.0946, 0.6038], ["Sn", 0.4309, 0.3667, 0.9003], ["O", 0.2738, 0.4038, 0.6254], ["O", 0.2961, 0.2531, 0.9014], ["Sn", 0.8833, 0.9444, 0.368], ["O", 0.9651, 0.7022, 0.0889], ["O", 0.4533, 0.828, 0.634], ["O", 0.6035, 0.7193, 0.8058], ["O", 0.9394, 0.9605, 0.0173], ["O", 0.4113, 0.0332, 0.5055], ["O", 0.9544, 0.1564, 0.9331], ["O", 0.9742, 0.8678, 0.5086], ["Si", 0.4006, 0.1393, 0.4171], ["O", 0.7566, 0.7652, 0.976], ["O", 0.1772, 0.8798, 0.6364], ["Sn", 0.6416, 0.3601, 0.0913], ["O", 0.6174, 0.181, 0.1231], ["O", 0.5489, 0.7464, 0.1224], ["O", 0.3434, 0.9367, 0.8172], ["Sn", 0.4284, 0.6332, 0.4466], ["O", 0.4137, 0.9965, 0.0542], ["O", 0.6464, 0.114, 0.679], ["Sn", 0.6734, 0.1018, 0.2683], ["O", 0.6067, 0.3419, 0.9161]]}, "structure_after_r2scan": {"lattice_angstrom": [[11.6, -0.037, 0.152], [-0.037, 11.62, 0.092], [0.152, 0.092, 11.493]], "sites_fractional": [["Si", 0.6885, 0.8171, 0.8687], ["O", 0.6332, 0.4319, 0.241], ["O", 0.9681, 0.0812, 0.4337], ["Sn", 0.1143, 0.2345, 0.8982], ["Sn", 0.3292, 0.8923, 0.5353], ["Sn", 0.8111, 0.6173, 0.0409], ["Sn", 0.1947, 0.2639, 0.5748], ["O", 0.3998, 0.5397, 0.9107], ["O", 0.1787, 0.9167, 0.4197], ["O", 0.9255, 0.4629, 0.617], ["O", 0.1187, 0.2372, 0.0712], ["O", 0.7668, 0.8209, 0.3699], ["Sn", 0.238, 0.5777, 0.667], ["O", 0.3005, 0.5231, 0.3966], ["Sn", 0.4457, 0.3953, 0.578], ["O", 0.2925, 0.7383, 0.472], ["O", 0.0179, 0.9299, 0.7689], ["O", 0.1059, 0.6432, 0.5921], ["O", 0.7789, 0.8959, 0.793], ["O", 0.7405, 0.2441, 0.3483], ["Sn", 0.651, 0.7845, 0.2584], ["O", 0.475, 0.3314, 0.7359], ["O", 0.8011, 0.3337, 0.0355], ["O", 0.3892, 0.9056, 0.2807], ["O", 0.2169, 0.8444, 0.1528], ["O", 0.3839, 0.7398, 0.9745], ["Sn", 0.6551, 0.2136, 0.8161], ["O", 0.7361, 0.5381, 0.5033], ["Sn", 0.2277, 0.5453, 0.2482], ["O", 0.1803, 0.5206, 0.8204], ["Sn", 0.4881, 0.5869, 0.0589], ["O", 0.6303, 0.9555, 0.1815], ["O", 0.98, 0.8344, 0.2702], ["O", 0.8231, 0.3144, 0.8041], ["Sn", 0.6767, 0.416, 0.4008], ["Sn", 0.3902, 0.8211, 0.133], ["O", 0.093, 0.284, 0.7338], ["Si", 0.8643, 0.3893, 0.9205], ["Sn", 0.0364, 0.0053, 0.5977], ["O", 0.1381, 0.7862, 0.9454], ["O", 0.7185, 0.0288, 0.4281], ["O", 0.7671, 0.6631, 0.2091], ["O", 0.3674, 0.6346, 0.1809], ["Sn", 0.9186, 0.2502, 0.3885], ["O", 0.301, 0.1318, 0.3177], ["O", 0.462, 0.4017, 0.0747], ["Sn", 0.4499, 0.7951, 0.7952], ["Sn", 0.933, 0.2947, 0.662], ["O", 0.8441, 0.0537, 0.2264], ["O", 0.5339, 0.1591, 0.3723], ["O", 0.7328, 0.0956, 0.9223], ["Sn", 0.2351, 0.9825, 0.2686], ["Sn", 0.0512, 0.8518, 0.0978], ["O", 0.36, 0.2557, 0.4937], ["Sn", 0.235, 0.6313, 0.935], ["O", 0.6033, 0.3177, 0.5372], ["O", 0.5356, 0.7354, 0.375], ["Sn", 0.043, 0.3926, 0.1244], ["O", 0.0945, 0.0188, 0.1762], ["O", 0.9247, 0.1107, 0.696], ["O", 0.8449, 0.5248, 0.9021], ["O", 0.1333, 0.4059, 0.265], ["Sn", 0.5903, 0.0334, 0.0231], ["Sn", 0.936, 0.6558, 0.2615], ["O", 0.1782, 0.0595, 0.8942], ["O", 0.0434, 0.2906, 0.5065], ["O", 0.1768, 0.5369, 0.0748], ["O", 0.5149, 0.4812, 0.4392], ["O", 0.9375, 0.6317, 0.4372], ["Sn", 0.3465, 0.0797, 0.9191], ["Sn", 0.971, 0.1181, 0.1107], ["O", 0.8217, 0.2457, 0.545], ["O", 0.284, 0.7225, 0.7761], ["O", 0.4079, 0.5734, 0.6161], ["O", 0.0044, 0.3786, 0.9449], ["O", 0.649, 0.537, 0.035], ["Sn", 0.8861, 0.0144, 0.8527], ["O", 0.874, 0.4206, 0.3907], ["Sn", 0.1037, 0.7508, 0.4589], ["Si", 0.8747, 0.5166, 0.499], ["O", 0.9174, 0.5079, 0.1599], ["Sn", 0.6705, 0.1624, 0.5223], ["O", 0.9542, 0.2572, 0.2167], ["Sn", 0.1786, 0.8873, 0.8081], ["O", 0.5794, 0.8997, 0.9162], ["O", 0.5073, 0.1393, 0.9031], ["O", 0.1135, 0.6656, 0.3015], ["O", 0.1809, 0.0994, 0.5988], ["Sn", 0.4303, 0.3701, 0.8994], ["O", 0.2689, 0.4067, 0.621], ["O", 0.2986, 0.2525, 0.9028], ["Sn", 0.8812, 0.9433, 0.3717], ["O", 0.9659, 0.704, 0.0873], ["O", 0.4558, 0.8299, 0.6278], ["O", 0.6047, 0.7246, 0.8034], ["O", 0.9411, 0.9592, 0.0203], ["O", 0.4062, 0.0372, 0.5066], ["O", 0.9577, 0.1559, 0.9338], ["O", 0.9723, 0.8672, 0.5125], ["Si", 0.3993, 0.1421, 0.4143], ["O", 0.7559, 0.763, 0.9759], ["O", 0.1832, 0.8843, 0.6349], ["Sn", 0.6378, 0.3594, 0.0899], ["O", 0.6159, 0.1801, 0.1244], ["O", 0.5498, 0.7467, 0.1224], ["O", 0.3486, 0.9391, 0.8186], ["Sn", 0.4256, 0.6289, 0.4421], ["O", 0.4102, 0.9961, 0.059], ["O", 0.642, 0.1155, 0.6842], ["Sn", 0.6746, 0.1016, 0.2697], ["O", 0.6057, 0.3428, 0.9125]]}, "run_times": ["r²SCAN and HSE06 on the channel's crystal in our DFT code (8 atoms): 8 s on 16 vCPUs (Intel Xeon).", "melt, quench and vibrations of the glass with PET-MAD, 6 runs (111 atoms): 1,186 to 2,713 s each on 4 vCPUs (AMD EPYC, Intel Xeon).", "r²SCAN relaxation of the glass in our DFT code, 6 runs (111 atoms): 157 to 743 s each on 16 vCPUs (AMD EPYC, Intel Xeon).", "levels of the glass in our DFT code, once with HSE06 and twice with dielectric-dependent PBE0, 6 runs (111 atoms): 330 to 728 s each on 16 vCPUs (AMD EPYC, Intel Xeon).", "melt and quench of the insulator on the channel with PET-MAD, 10 runs (282 atoms): 537 to 2,251 s each on 16 vCPUs (AMD EPYC, Intel Xeon).", "r²SCAN relaxation of the stack in our DFT code, 10 runs (378 atoms): 231 to 531 s each on 16 vCPUs (Intel Xeon)."]}